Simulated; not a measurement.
{"formula": "CrPd9Bi2", "space_group": "P4/mmm", "property": "orbital make-up of the electronic states", "method": {"name": "r²SCAN, with Löwdin's projections of the states", "program": "our DFT code", "known_error": "In our tests on 61 crystals, our DFT code and VASP agreed within 0.05 eV on a centre and 1 point on a share nine times in ten, but another choice of orbitals often changes a share by 10 to 60% of itself, and typically moves a centre by 0.1 eV, or by 0.3 for an early metal's d and 0.7 for a metal's p."}, "notes": ["Our DFT code projects the states on free atoms' orbitals, made orthogonal by Löwdin's method, and our own script averages over energy, so counts and shares are approximate.", "A shell's centre is the mean energy of the middle 80% of its filled states, over all its element's atoms, and its marks are the means around their 10% and 90% points. Its count includes its share of the bonds, so a formally empty shell has one too.", "Energies are from the Fermi level, and states are counted down to −12 eV, or −17 for Cr 3d, Bi 6s and Bi 6p. A shell may have gaps between its marks, so its centre is a mean and needn't be a level. Weight in a distant band can pull a mark far out, and the centre too.", "Densities of states are of both spins, and are converged to about 5%, except beside narrow peaks and in dips. Those at the Fermi level are averaged over about 0.1 eV, so beside a steep edge they take in its tail.", "The rest of the states lies in shells that aren't named, such as most elements' outer s, or in no orbital, as between the atoms. Most metals' empty p shells aren't projected on, so their neighbours' counts and shares take in part of that weight.", "These states are calculated without spin–orbit coupling, which would split Bi 6p.", "The remaining notes are on the crystal's structure and ground state.", "r²SCAN puts the magnetic metals Cr, Fe and Co too low in energy beside many of their compounds, so one that has been made can seem unstable, most of all where that element is among its competing phases.", "r²SCAN can give a metal moments that are too large, or that the real one lacks, and can choose the wrong order."], "values": {"filled_shells": {"Cr 3d": {"electrons_per_atom": 4.8, "centre_eV": -1.54, "lower_mark_eV": -4.0, "upper_mark_eV": -0.2}, "Pd 4d": {"electrons_per_atom": 9.4, "centre_eV": -2.7, "lower_mark_eV": -4.5, "upper_mark_eV": -0.9}, "Bi 6s": {"electrons_per_atom": 1.7, "centre_eV": -11.29, "lower_mark_eV": -12.6, "upper_mark_eV": -2.4}, "Bi 6p": {"electrons_per_atom": 2.9, "centre_eV": -4.6, "lower_mark_eV": -6.1, "upper_mark_eV": -1.3}}, "states_at_the_fermi_level_per_eV_per_atom": 0.53, "mean_states_per_eV_per_atom_in_ranges_from_the_fermi_level": {"−1.5 to 0 eV": 1.13, "−0.3 to 0 eV": 0.96, "0 to 0.3 eV": 0.38, "0 to 1.5 eV": 0.41}, "shares_at_the_fermi_level_percent": {"Pd 4d": 47, "Cr 3d": 30, "Bi 6p": 9, "Bi 6s": 1, "the rest": 12}, "states_at_the_fermi_level_per_eV_per_atom_of_its_element": {"Cr 3d": 1.93, "Pd 4d": 0.34, "Bi 6s": 0.046, "Bi 6p": 0.28}}, "structure": {"cell": {"a": 4.032, "c": 12.119}, "sites": [["Cr", "1a", 0, 0, 0], ["Pd", "1c", 0.5, 0.5, 0], ["Pd", "2e", 0, 0.5, 0.5], ["Pd", "2h", 0.5, 0.5, 0.3324], ["Pd", "4i", 0, 0.5, 0.1558], ["Bi", "2g", 0, 0, 0.3225]], "relaxed_in": "r²SCAN", "starting_structure": "a calculated one from the Alexandria database"}, "ground_state": {"method": "r²SCAN", "program": "our DFT code", "energy_above_hull_meV_per_atom": 10, "magnetic_order": "antiferromagnetic"}, "notes_on_the_results": {"notes": ["Within 1.5 eV of the Fermi level the density of states, per eV and atom and averaged over about 0.1 eV, is highest (2.04) at the lower end of that range. Within 1.5 eV of the Fermi level it is lowest (0.33) at +1.35 eV."]}, "run_times": {"this_property": ["Our DFT code, r²SCAN single point with density of states (24 atoms, 108 k-points, 864-point k-mesh for the density of states, spin-polarised): 2.3 min on 16 vCPUs (AMD EPYC)."]}}